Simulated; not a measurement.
{"formula": "ScAu4ZnAl2", "space_group": "R-3m", "property": "relaxed structure and formation energy", "method": {"name": "r²SCAN", "program": "our DFT code", "known_error": "On alloys and other crystals with few anions or none in our tests, it missed measured formation enthalpies by 0.05 eV per atom and volumes by 1.5% on average. Its competing phases and elements may have used any of our builds. Put on one zero, their energies agreed within 0.13 meV per atom in nine of ten, but about one magnetic run in fifty ended in another state."}, "notes": ["A learned potential took the relaxation's first steps, and DFT finished it. No distortion of lower symmetry was looked for, except any that an order of spins or orbitals brings, so the crystal may be unstable against one.", "The values with spin–orbit coupling rest on a further run, with no atom moved. All the others leave it out. In our tests on six compounds, our DFT code and VASP differed by 0.01 eV per atom on average in the coupling's effect on the formation energy.", "The hull is built from a list of measured and predicted phases of these elements, in the same method. Most of those were relaxed by a learned potential and then loosely by DFT, which in a few left the potential's cell as it was.", "In our tests the cohesive energies of 22 transition metals missed by 0.4 eV per atom on average, and a compound carries its elements' errors in proportion.", "The states at the Fermi level are averaged over about 0.1 eV.", "A label such as Au1 counts that element's sites, in the structure's order.", "The formation energy is relative to hcp Sc (ferromagnetic in r²SCAN, unlike the real metal; the moments lower that metal by about 40 meV per Sc atom), fcc Au, hcp Zn and fcc Al.", "Our list of phases has no other structure of this formula, so none was compared."], "values": {"formation_energy_eV_per_atom": -0.481, "energy_above_hull_meV_per_atom": 86, "cohesive_energy_eV_per_atom": 3.78, "band_gap_eV": 0.0, "states_at_fermi_level_per_eV_per_atom": 0.38, "unenhanced_sommerfeld_coefficient_mJ_per_K2_per_mol_of_atoms": 0.89, "density_g_per_cm3": 11.62, "volume_Å3_per_atom": 17.0, "magnetic_order": "none", "formation_energy_with_spin_orbit_eV_per_atom": -0.502, "band_gap_with_spin_orbit_eV": 0.0, "states_at_fermi_level_with_spin_orbit_per_eV_per_atom": 0.37, "dimensions_of_bonding": 3, "is_polar": false, "nearest_neighbours_Å": {"Au–Al": 2.64, "Au–Zn": 2.68, "Sc–Au": 2.88}, "neighbours": {"Sc": "8 Au (6 at 2.88 and 2 at 3.11 Å) and 6 Al at 3.26 Å", "Au1": "3 Zn at 2.71 Å, 4 Al (3 at 2.77 and 1 at 2.90 Å), 6 Au (3 at 3.11 and 3 at 3.13 Å) and 1 Sc at 3.11 Å", "Au2": "4 Al (3 at 2.64 and 1 at 3.37 Å), 1 Zn at 2.68 Å, 3 Sc at 2.88 Å and 3 Au at 3.11 Å", "Zn": "8 Au (2 at 2.68 and 6 at 2.71 Å) [cube]", "Al": "8 Au (7 at 2.64 to 2.90 and 1 at 3.37 Å), 3 Zn at 3.24 Å and 3 Sc at 3.26 Å"}, "lowest_mixture_of_other_formulas": [{"formula": "ScAu2", "space_group": "I4/mmm", "share_of_atoms": 0.375, "formation_energy_eV_per_atom": -0.874, "structure_is_from": "the Materials Project"}, {"formula": "Au2Zn2Al", "space_group": "P2_1/m", "share_of_atoms": 0.312, "formation_energy_eV_per_atom": -0.313, "structure_is_from": "our own calculations"}, {"formula": "AuAl2", "space_group": "Fm-3m", "share_of_atoms": 0.244, "formation_energy_eV_per_atom": -0.483, "structure_is_from": "the Materials Project"}, {"formula": "Au7Al4", "space_group": "P2_1/m", "share_of_atoms": 0.069, "formation_energy_eV_per_atom": -0.349, "structure_is_from": "our own calculations"}], "energy_above_that_mixture_meV_per_atom": 86}, "structure": {"cell": {"a": 4.42, "c": 24.117}, "sites": [["Sc", "3a", 0, 0, 0], ["Au", "6c", 0, 0, 0.1291], ["Au", "6c", 0, 0, 0.3889], ["Zn", "3b", 0, 0, 0.5], ["Al", "6c", 0, 0, 0.2493]], "relaxed_in": "r²SCAN", "before_relaxation": {"source": "a calculated one from the Alexandria database", "space_group": "R-3m", "cell": {"a": 4.461, "c": 24.35}, "sites": [["Sc", "3a", 0, 0, 0], ["Au", "6c", 0, 0, 0.1285], ["Au", "6c", 0, 0, 0.3879], ["Zn", "3b", 0, 0, 0.5], ["Al", "6c", 0, 0, 0.2498]]}}, "notes_on_the_results": {"notes": ["No lower state came from starting with parallel or opposed spins."]}, "run_times": {"relaxation_and_ground_state": ["The learned potential PET-MAD, first guess at the structure, which DFT may not use (8 atoms): 14 s on 4 vCPUs (AMD EPYC).", "Our DFT code, r²SCAN single point, 7 runs: from 7 s (8 atoms, 256 k-points, light settings) to 25 s (16 atoms, 128 k-points, spin-polarised, light settings) on 4 vCPUs (AMD EPYC), summing to 96 s.", "Our DFT code, r²SCAN single point, 2 runs (16 atoms, 128 k-points, spin-polarised, light settings): 14 to 15 s each on 16 vCPUs (AMD EPYC).", "Our DFT code, r²SCAN relaxation, 2 runs (8 atoms): 11 s (338 k-points, 5 steps) and 14 s (864 k-points, 6 steps) on 16 vCPUs (AMD EPYC).", "Our DFT code, r²SCAN single point with band energies (8 atoms, 392 k-points, bands at 180 k-points): 9 s on 16 vCPUs (AMD EPYC).", "Our DFT code, r²SCAN single point with density of states (8 atoms, 196 k-points, 1,568-point k-mesh for the density of states): 16 s on 4 vCPUs (AMD EPYC).", "Our DFT code, r²SCAN+SOC single point with density of states (8 atoms, 196 k-points, 1,568-point k-mesh for the density of states): 21 s on 16 vCPUs (AMD EPYC).", "Together these used 31 vCPU-minutes."]}}